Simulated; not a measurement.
{"formula": "Li2W2O7", "space_group": "P-1", "property": "relaxed structure and formation energy", "method": {"name": "r²SCAN", "program": "our DFT code", "known_error": "On oxides and halides in our tests, it missed measured formation enthalpies by 0.07 eV per atom and volumes by 1% on average. Its competing phases and elements may have used any of our builds. Put on one zero, their energies agreed within 0.13 meV per atom in nine of ten, but about one magnetic run in fifty ended in another state."}, "notes": ["A learned potential took the relaxation's first steps, and DFT finished it. No distortion of lower symmetry was looked for, except any that an order of spins or orbitals brings, so the crystal may be unstable against one.", "The values with spin–orbit coupling rest on a further run, with no atom moved. All the others leave it out. In our tests on six compounds, our DFT code and VASP differed by 0.01 eV per atom on average in the coupling's effect on the formation energy.", "The hull is built from a list of measured and predicted phases of these elements, in the same method. Most of those were relaxed by a learned potential and then loosely by DFT, which in a few left the potential's cell as it was.", "In our tests the cohesive energies of 22 transition metals missed by 0.4 eV per atom on average, and a compound carries its elements' errors in proportion.", "A label such as Li1 counts that element's sites, in the structure's order.", "The formation energy is relative to bcc Li, bcc W and O₂ molecules.", "In a wide-gap oxide of Ti, V, Nb, Ta, Mo or W, the gap in r²SCAN is typically 0 to 15% below the measured edge of absorption, by our tests."], "values": {"formation_energy_eV_per_atom": -2.385, "energy_above_hull_meV_per_atom": 0, "cohesive_energy_eV_per_atom": 5.93, "band_gap_eV": 4.06, "gap_is_direct": false, "least_direct_gap_eV": 4.12, "density_g_per_cm3": 6.03, "volume_Å3_per_atom": 12.36, "magnetic_order": "none", "formation_energy_with_spin_orbit_eV_per_atom": -2.375, "band_gap_with_spin_orbit_eV": 4.03, "least_direct_gap_with_spin_orbit_eV": 4.09, "dimensions_of_bonding": 3, "is_polar": false, "nearest_neighbours_Å": {"W–O": 1.73, "Li–O": 1.91}, "neighbours": {"Li1": "4 O (1 at 1.91, 2 at 1.95 and 1 at 2.04 Å) [LiO₄, with angles of 93 to 137°]", "Li2": "4 O at 1.97 to 2.03 Å [LiO₄, with angles of 94 to 128°]", "W1 and W2": "6 O at 1.73 to 2.29 Å [WO₆ octahedron, uneven bonds, angles 71 to 106°]", "O1": "2 W at 1.91 and 2.01 Å and 1 Li at 2.03 Å", "O2": "1 W at 1.73 Å and 1 Li at 1.91 Å", "O3 and O6": "1 W at 1.76 Å and 2 Li at 1.95 to 2.04 Å", "O4": "3 W (1 at 1.91, 1 at 2.12 and 1 at 2.18 Å)", "O5 and O7": "2 W (1 at 1.81 to 1.82 and 1 at 2.25 to 2.29 Å) and 1 Li at 1.95 to 1.98 Å"}, "shortest_distances_of_other_pairs_Å": {"Li–Li": 3.07, "W–W": 3.23, "Li–W": 3.27}, "lowest_mixture_of_other_formulas": [{"formula": "Li2WO4", "space_group": "R-3", "share_of_atoms": 0.636, "formation_energy_eV_per_atom": -2.422, "structure_is_from": "the Materials Project"}, {"formula": "WO3", "space_group": "Pbcn", "share_of_atoms": 0.364, "formation_energy_eV_per_atom": -2.313, "structure_is_from": "the Materials Project"}], "energy_above_that_mixture_meV_per_atom": -3}, "measured": ["Measured at an unlisted temperature: a = 5.037 Å, b = 7.050 Å, c = 8.283 Å, α = 69.71°, β = 77.87° and γ = 85.40° (Okada et al., Acta Crystallographica B 31, 1451, 1975; COD 2106564). The relaxed volume is 0.8% larger. In the measured cell, the relaxed fractional coordinates put every atom within 0.12 Å of its measured place.", "Measured: band gap 4.03 eV (powder, UV-Vis diffuse reflectance).", "Measured: optical gap 4.03 eV (powder, absorption onset in UV-Vis diffuse reflectance).", "Measured: volume 12.26 Å³/atom (diffraction)."], "structure": {"cell": {"a": 5.06, "b": 7.05, "c": 8.33, "alpha": 69.66, "beta": 77.45, "gamma": 84.83}, "sites": [["Li", "2i", 0.1409, 0.5024, 0.2667], ["Li", "2i", 0.3094, 0.2393, 0.9046], ["W", "2i", 0.1873, 0.9508, 0.3354], ["W", "2i", 0.3017, 0.7465, 0.822], ["O", "2i", 0.0497, 0.1065, 0.1323], ["O", "2i", 0.0798, 0.7119, 0.3679], ["O", "2i", 0.1789, 0.5216, 0.8201], ["O", "2i", 0.1801, 0.9144, 0.5749], ["O", "2i", 0.353, 0.2523, 0.2999], ["O", "2i", 0.3554, 0.6868, 0.0362], ["O", "2i", 0.4608, 0.0622, 0.766]], "relaxed_in": "r²SCAN", "before_relaxation": {"source": "a measured one from the Crystallography Open Database", "space_group": "P-1", "cell": {"a": 5.037, "b": 7.05, "c": 8.283, "alpha": 69.71, "beta": 77.87, "gamma": 85.4}, "sites": [["Li", "2i", 0.146, 0.4915, 0.2793], ["Li", "2i", 0.2911, 0.2355, 0.9032], ["W", "2i", 0.1835, 0.9514, 0.3349], ["W", "2i", 0.3083, 0.7483, 0.8215], ["O", "2i", 0.045, 0.1019, 0.1311], ["O", "2i", 0.0685, 0.7109, 0.3732], ["O", "2i", 0.1768, 0.5237, 0.8181], ["O", "2i", 0.1778, 0.918, 0.5757], ["O", "2i", 0.3511, 0.2497, 0.2995], ["O", "2i", 0.3517, 0.6894, 0.0372], ["O", "2i", 0.4687, 0.0652, 0.7635]]}}, "notes_on_the_results": {"notes": ["Through its 4 O, Li1 shares corners with 2 Li (Li–O–Li 103 to 105°) and 5 W. Through its 4 O, Li2 shares corners with 2 Li (Li–O–Li 103 to 105°) and 6 W. Through its 6 O, W1 shares edges with 3 W, and corners with 4 Li and 1 W (W–O–W 150°). Through its 6 O, W2 shares edges with 2 W, and corners with 7 Li and 1 W (W–O–W 150°).", "The relaxed crystal is itself among the listed phases, one from the Materials Project, and the Materials Project or the COD lists a sample in its space group.", "No moments survive from a start with parallel spins.", "The band gap is indirect, from the zone-boundary point k = (0.5, 0.5, 0) to the zone-boundary point k = (0.5, 0.5, 0.5). The least direct gap lies at a point near k = (0.44, 0.33, 0.2). Here k is in the reciprocal axes of the conventional cell."]}, "run_times": {"relaxation_and_ground_state": ["The learned potential PET-MAD, first guess at the structure, which DFT may not use (22 atoms): 19 s on 4 vCPUs (AMD EPYC).", "Our DFT code, r²SCAN single point, 3 runs (22 atoms): from 9 s (24 k-points) to 82 s (45 k-points, spin-polarised) on 4 vCPUs, summing to 1.9 min.", "Our DFT code, r²SCAN relaxation (22 atoms, 45 k-points, 8 steps): 9 s on 16 vCPUs (AMD EPYC).", "Our DFT code, r²SCAN single point with band energies (22 atoms, 45 k-points, bands at 156 k-points): 3 s on one H100 GPU.", "Our DFT code, r²SCAN single point with band energies (22 atoms, 45 k-points, bands at 44 k-points): 5 s on 16 vCPUs (AMD EPYC).", "Our DFT code, r²SCAN single point with band energies (22 atoms, 45 k-points, bands at 30 k-points): 14 s on 4 vCPUs (AMD EPYC 9R45).", "Our DFT code, r²SCAN+SOC single point with band energies (22 atoms, 24 k-points, bands at 15 k-points): 3 s on one H100 GPU.", "Together these used 14 vCPU-minutes and 6 s of an H100."]}}